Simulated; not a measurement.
{"material": "amorphous SiO₂/largely crystalline HfO₂ with an oxide layer of 75% Dy and 25% Ba", "family": "dipole layers between amorphous silica and largely crystalline hafnia", "design": {"dopant": "Dy", "codopant": "Ba", "share": 25}, "added_cations_1e14_per_cm2": {"Ba": 1.81, "Dy": 5.44}, "method": "Learned potentials made this structure. NEP89 quenched the two films, and PET-MAD relaxed them, and then, with every mass set to 25 u, melted the middle of the stack at 5000 K, held it at 3200 K for 4.5 ps, cooled it to 1400 K in 9 ps and then to 100 K, and relaxed it. r²SCAN in our DFT code at 500 eV (PAW, Γ point, dipole correction) then relaxed it for up to 12 steps, towards 0.12 eV/Å. Atoms tagged 0 stayed where the potentials put them, and those tagged 2 moved as one body. The undoped stacks' and crystalline oxides' values were calculated beforehand in our DFT code, with the same PAW files. A threshold shift is the vacuum step of a blank, which is the same stack with a layer of HfO₂, less this stack's. The learned potential is poor for open 4f shells, so it melted Y in place of Dy, and only the DFT relaxation tells the two apart. There Dy is trivalent, with its 4f electrons held in the core, so their levels are left out of the gap.", "check_against_measurements": "This method missed its check: for six elements, differences between mean shifts were 0.32 V off, where 0.25 was allowed and predicting no change gives 0.44. That supports a large change's direction, and not its size. The other quantities are unchecked. No measured shift was compared for Ba. Measured with Dy alone, in other stacks: about −0.25 V from a 1 nm cap, of which an unknown share reached the interface (Van Elshocht et al., Journal of Vacuum Science and Technology B 27, 209, 2009).", "limits": "There is no silicon channel, gate metal or fixed charge, and the layer was put at the interface by hand. The potentials have no explicit long-range electrostatics. PET-MAD's energies favour large dipoles more than r²SCAN's do, so it probably exaggerates differences between layers. The slab's free faces can set its gap. The melt's height is fixed by an assumed volume for each oxide, which the added thickness mostly repeats.", "note": "This is one small glass. Its step scatters from glass to glass by 0.6 to 1.2 V, depending on the layer, so only the mean of many is a prediction. A state's shares are as our DFT code divides it among the atoms, and another division would give other shares.", "caution": "Some of these results are doubtful; see the notes after them.", "zero_of_the_shifts": "The blank only adds HfO₂ to HfO₂, which should shift nothing, yet its vacuum step lies 0.26 ± 0.05 V from that of the stack with no layer, for an unknown cause. So the zero of these shifts is unsure by about that much, and those from the blank were mostly more negative than the measured ones.", "threshold_shift_of_all_cells_V": {"mean": -0.667, "standard_error": 0.075, "cells": 128, "mean_from_the_stack_with_no_layer": -0.402}, "r2SCAN": {"vacuum_step_hafnia_less_silica_eV": -0.86, "slab_gap_eV": 4.434, "highest_filled_state_shares": {"O": 0.94, "Si": 0.02, "Hf": 0.03, "Dy": 0.01, "Ba": 0.0}, "lowest_empty_state_shares": {"O": 0.41, "Si": 0.0, "Hf": 0.58, "Dy": 0.0, "Ba": 0.0}, "threshold_shift_V": -0.568, "largest_force_left_eV_per_angstrom": 1.211, "dopants": {"Ba": {"effective_coordination_number": 5.46, "oxygen_bond_angstrom": 2.69, "share_of_its_oxygens_on_Si": 0.5, "share_of_its_oxygens_on_Hf": 0.58}, "Dy": {"effective_coordination_number": 4.94, "oxygen_bond_angstrom": 2.222, "share_of_its_oxygens_on_Si": 0.5, "share_of_its_oxygens_on_Hf": 0.58}}, "Si_O_Si_bridges": 41, "oxygens_on_one_Si": 15, "O_O_bonds": 0}, "structure_from_the_learned_potentials": {"cell_angstrom": [10.5, 10.5, 29.0], "elements": "O Si Si Si O O O Si O O O Si Si O Si O Si Si Si O Si O O Si O O O Si Si O O O O O Si O O Si O O Si O O O O Si O O Si O O O O Si O Si O O O Si Si O O Si O O O O O O O O O O O O O O O Hf O O O Hf O O O Hf O O Hf O Hf O O O O Hf O O O Hf O O Hf O O Hf Hf Hf O O O Hf O Hf O O O O O Hf Hf Hf Hf O O O Hf Hf O O Hf O O O Hf Hf Hf O Hf O O O O Dy Ba O O O O Dy O Dy Dy Dy Dy O O Ba O O O", "tags": "0011110000011011100100011010011000111010011111001101010011111000110111101221211111121212122121112112222112212112212122121212211112221222112122211111111111111111111", "positions_angstrom": [[3.377, 3.662, 5.747], [4.443, 4.417, 6.731], [7.004, 6.386, 8.918], [3.64, 2.286, 11.343], [3.896, 1.893, 12.841], [9.995, 5.656, 10.975], [4.053, 10.207, 8.196], [3.452, 9.07, 7.193], [10.32, 10.194, 5.561], [0.429, 7.787, 6.844], [9.6, 4.135, 7.058], [5.237, 8.519, 11.976], [4.798, 10.422, 9.652], [0.727, 4.237, 5.103], [3.242, 5.596, 14.836], [2.151, 2.926, 11.114], [9.695, 7.142, 10.537], [1.226, 7.245, 8.192], [0.24, 4.218, 8.177], [2.063, 6.278, 15.793], [5.361, 7.169, 6.675], [0.87, 9.965, 8.015], [9.397, 2.346, 5.07], [3.326, 2.901, 16.386], [0.797, 1.101, 9.974], [4.699, 8.564, 6.289], [7.795, 2.681, 9.999], [9.644, 3.925, 5.472], [10.428, 0.563, 8.691], [4.837, 6.966, 12.126], [8.952, 0.248, 9.35], [4.219, 6.012, 6.608], [7.773, 5.666, 7.703], [6.551, 6.678, 5.683], [3.307, 6.432, 11.87], [4.751, 3.264, 10.696], [10.436, 3.54, 9.58], [0.819, 9.331, 6.515], [6.922, 0.697, 14.544], [2.749, 7.837, 8.03], [1.814, 3.294, 5.95], [8.134, 7.041, 9.84], [2.908, 5.605, 13.226], [4.357, 9.452, 12.984], [7.727, 6.149, 12.767], [8.025, 7.733, 12.777], [6.019, 4.172, 6.338], [0.948, 5.666, 8.288], [7.796, 1.104, 10.203], [6.305, 0.485, 9.73], [9.992, 1.498, 7.437], [8.155, 8.282, 14.339], [1.41, 1.772, 5.54], [4.589, 4.562, 9.749], [2.364, 9.515, 6.065], [7.235, 5.285, 6.193], [6.815, 8.648, 12.157], [2.328, 7.69, 11.7], [0.331, 7.78, 9.517], [0.64, 2.579, 10.682], [8.879, 1.904, 12.835], [4.112, 3.984, 8.256], [5.928, 7.349, 8.203], [10.37, 1.303, 5.856], [6.116, 5.267, 9.763], [10.076, 2.661, 11.878], [1.483, 3.366, 7.548], [3.69, 0.845, 10.486], [4.737, 9.02, 10.482], [9.707, 1.376, 14.088], [3.496, 5.529, 10.482], [8.346, 4.826, 5.077], [3.636, 6.689, 18.163], [3.43, 5.268, 22.113], [10.428, 0.017, 22.11], [5.282, 9.148, 19.845], [6.928, 7.795, 21.922], [3.216, 1.296, 18.331], [4.553, 6.48, 15.211], [3.502, 8.028, 19.828], [1.86, 2.228, 16.054], [8.945, 3.816, 19.395], [5.143, 6.61, 20.301], [10.429, 3.794, 23.498], [3.534, 4.049, 15.218], [8.678, 2.5, 23.87], [0.027, 1.287, 18.235], [1.679, 1.13, 22.392], [1.585, 10.42, 13.8], [5.178, 7.752, 23.878], [3.43, 3.792, 23.495], [7.144, 1.363, 18.208], [5.181, 1.13, 22.392], [7.264, 9.298, 17.753], [1.749, 6.609, 20.188], [8.688, 1.384, 20.247], [3.428, 2.541, 21.909], [8.799, 0.03, 18.437], [5.222, 1.456, 20.145], [1.683, 4.94, 23.929], [3.429, 0.014, 22.106], [8.679, 6.386, 22.41], [1.678, 2.5, 23.863], [8.647, 9.182, 20.003], [8.442, 5.468, 18.306], [8.679, 10.197, 23.926], [10.43, 5.27, 22.117], [6.963, 8.085, 19.778], [10.428, 9.05, 23.505], [1.68, 10.395, 18.471], [8.692, 5.533, 16.391], [5.179, 2.499, 23.864], [10.422, 2.545, 21.911], [5.177, 5.35, 18.679], [5.18, 4.939, 23.928], [10.43, 7.872, 19.815], [10.42, 7.797, 21.923], [8.676, 7.754, 23.884], [3.422, 9.238, 18.166], [6.928, 2.543, 21.91], [10.428, 9.163, 18.279], [8.678, 1.133, 22.395], [6.933, 2.676, 19.679], [5.181, 6.382, 22.406], [6.93, 3.792, 23.498], [6.751, 6.671, 18.308], [1.567, 3.771, 19.561], [5.014, 3.925, 20.018], [7.422, 9.704, 15.606], [3.429, 9.048, 23.501], [6.931, 5.268, 22.114], [1.68, 10.195, 23.923], [10.461, 2.548, 19.823], [5.178, 10.195, 23.924], [1.676, 7.754, 23.876], [8.681, 4.941, 23.93], [0.657, 0.733, 15.329], [3.365, 2.64, 19.769], [6.929, 9.048, 23.504], [7.929, 3.197, 13.081], [1.679, 6.383, 22.406], [6.93, 0.015, 22.11], [3.427, 7.793, 21.921], [8.635, 6.626, 20.217], [4.581, 1.898, 16.218], [1.79, 5.459, 18.239], [10.25, 7.584, 15.859], [1.656, 9.778, 16.412], [6.74, 4.142, 18.153], [8.166, 0.831, 11.802], [9.379, 8.078, 11.864], [5.2, 0.203, 18.116], [1.668, 1.318, 20.316], [3.554, 8.199, 16.265], [8.268, 4.411, 11.278], [2.394, 9.782, 11.983], [4.841, 0.731, 14.385], [5.258, 9.568, 15.959], [9.233, 10.349, 16.259], [6.835, 4.756, 14.877], [1.72, 9.104, 20.039], [3.52, 3.874, 17.783], [10.355, 6.452, 18.276]]}, "structure_after_r2SCAN": {"cell_angstrom": [10.5, 10.5, 29.0], "elements": "O Si Si Si O O O Si O O O Si Si O Si O Si Si Si O Si O O Si O O O Si Si O O O O O Si O O Si O O Si O O O O Si O O Si O O O O Si O Si O O O Si Si O O Si O O O O O O O O O O O O O O O Hf O O O Hf O O O Hf O O Hf O Hf O O O O Hf O O O Hf O O Hf O O Hf Hf Hf O O O Hf O Hf O O O O O Hf Hf Hf Hf O O O Hf Hf O O Hf O O O Hf Hf Hf O Hf O O O O Dy Ba O O O O Dy O Dy Dy Dy Dy O O Ba O O O", "tags": "0011110000011011100100011010011000111010011111001101010011111000110111101221211111121212122121112112222112212112212122121212211112221222112122211111111111111111111", "positions_angstrom": [[3.377, 3.662, 5.747], [4.443, 4.417, 6.731], [7.0, 6.389, 8.907], [3.596, 2.286, 11.308], [3.892, 1.631, 12.714], [9.882, 5.619, 10.732], [4.053, 10.207, 8.196], [3.452, 9.07, 7.193], [10.32, 10.194, 5.561], [0.429, 7.787, 6.844], [9.6, 4.135, 7.058], [5.204, 8.456, 11.947], [4.807, 10.48, 9.606], [0.727, 4.237, 5.103], [3.619, 5.545, 14.443], [2.085, 2.879, 11.197], [9.639, 7.134, 10.401], [1.226, 7.245, 8.192], [0.24, 4.218, 8.177], [2.522, 6.202, 15.439], [5.361, 7.169, 6.675], [0.87, 9.965, 8.015], [9.397, 2.346, 5.07], [3.877, 2.727, 15.83], [0.783, 1.056, 10.002], [4.699, 8.564, 6.289], [7.755, 2.604, 9.808], [9.644, 3.925, 5.472], [10.428, 0.563, 8.691], [4.858, 6.911, 11.821], [8.962, 0.169, 9.289], [4.219, 6.012, 6.608], [7.773, 5.666, 7.703], [6.551, 6.678, 5.683], [3.308, 6.421, 11.625], [4.682, 3.368, 10.787], [10.448, 3.476, 9.556], [0.819, 9.331, 6.515], [7.761, 0.56, 14.114], [2.749, 7.837, 8.03], [1.814, 3.294, 5.95], [8.102, 7.231, 9.708], [3.027, 5.482, 12.923], [4.329, 9.279, 13.07], [7.654, 6.003, 12.456], [8.008, 7.558, 12.613], [6.019, 4.172, 6.338], [0.948, 5.666, 8.288], [7.822, 1.046, 10.113], [6.33, 0.438, 9.654], [9.992, 1.498, 7.437], [8.308, 7.898, 14.196], [1.41, 1.772, 5.54], [4.598, 4.578, 9.71], [2.364, 9.515, 6.065], [7.235, 5.285, 6.193], [6.779, 8.61, 12.221], [2.348, 7.695, 11.597], [0.339, 7.801, 9.489], [0.581, 2.532, 10.72], [8.791, 1.705, 12.988], [4.112, 3.984, 8.256], [5.928, 7.349, 8.203], [10.37, 1.303, 5.856], [6.128, 5.243, 9.725], [9.907, 2.651, 11.808], [1.483, 3.366, 7.548], [3.689, 0.96, 10.311], [4.704, 9.152, 10.544], [10.026, 1.681, 14.084], [3.428, 5.575, 10.227], [8.346, 4.826, 5.077], [4.295, 6.108, 17.705], [4.11, 4.723, 21.517], [11.109, -0.528, 21.514], [5.908, 8.594, 19.31], [7.609, 7.25, 21.326], [3.959, 0.809, 17.761], [4.906, 6.476, 14.635], [4.134, 7.479, 19.224], [2.346, 2.193, 15.698], [9.619, 3.305, 18.795], [5.879, 6.094, 19.742], [11.11, 3.249, 22.902], [4.011, 4.039, 14.838], [9.358, 1.955, 23.274], [0.682, 0.882, 17.594], [2.36, 0.585, 21.796], [1.434, 10.335, 13.466], [5.859, 7.207, 23.282], [4.11, 3.247, 22.899], [7.784, 0.863, 17.612], [5.862, 0.584, 21.796], [7.88, 8.82, 17.3], [2.376, 6.102, 19.61], [9.383, 0.871, 19.648], [4.108, 1.996, 21.313], [9.469, -0.442, 17.977], [5.913, 0.931, 19.599], [2.364, 4.395, 23.333], [4.11, -0.531, 21.511], [9.36, 5.841, 21.814], [2.359, 1.955, 23.267], [9.313, 8.652, 19.468], [9.115, 4.982, 17.727], [9.36, 9.652, 23.33], [11.111, 4.725, 21.521], [7.619, 7.532, 19.206], [11.109, 8.504, 22.909], [2.368, 9.962, 17.933], [9.326, 5.128, 15.826], [5.86, 1.954, 23.268], [11.102, 2.0, 21.315], [5.833, 4.847, 18.163], [5.86, 4.394, 23.332], [11.104, 7.395, 19.24], [11.101, 7.252, 21.328], [9.357, 7.208, 23.288], [4.04, 8.702, 17.511], [7.608, 1.998, 21.314], [11.103, 8.751, 17.731], [9.359, 0.588, 21.799], [7.608, 2.19, 19.083], [5.862, 5.836, 21.81], [7.611, 3.247, 22.902], [7.398, 6.168, 17.679], [2.249, 3.299, 19.003], [5.734, 3.382, 19.478], [7.929, 9.504, 15.302], [4.11, 8.503, 22.906], [7.612, 4.723, 21.518], [2.361, 9.65, 23.327], [11.154, 2.102, 19.238], [5.859, 9.65, 23.328], [2.357, 7.208, 23.28], [9.362, 4.396, 23.334], [0.949, 0.72, 15.131], [4.044, 2.172, 19.179], [7.61, 8.502, 22.908], [7.747, 2.984, 13.051], [2.36, 5.838, 21.81], [7.611, -0.53, 21.514], [4.108, 7.248, 21.325], [9.273, 6.099, 19.621], [5.133, 1.821, 15.45], [2.422, 5.03, 17.643], [10.725, 7.28, 15.305], [2.262, 9.698, 15.859], [7.417, 3.647, 17.585], [8.153, 0.77, 11.697], [9.35, 7.998, 11.77], [5.85, -0.364, 17.774], [2.329, 0.809, 19.694], [4.014, 8.398, 15.345], [8.342, 4.148, 11.213], [2.379, 9.81, 11.805], [5.614, 0.71, 13.772], [5.884, 9.604, 15.441], [9.806, 10.017, 15.808], [7.07, 4.758, 14.738], [2.404, 8.598, 19.457], [4.207, 3.445, 17.315], [10.983, 6.032, 17.702]]}, "notes_on_the_results": {"known_limit": "Where our DFT code holds a lanthanide's 4f shell in the core, it uses pslibrary's PAW files with an added f projector. That projector was set by agreement with VASP, so a repeat in VASP isn't wholly independent. "}, "run_times": ["melt and quench of 2 cells with the learned potential PET-MAD, 64 runs (163 atoms): 2,041 to 4,757 s each on 4 vCPUs (AMD EPYC, Intel Xeon).", "r²SCAN relaxation in our DFT code, 128 runs (163 atoms): 119 to 1,450 s each on 16 vCPUs (AMD EPYC, Intel Xeon).", "HSE06 single point in our DFT code, 4 runs (163 atoms): 458 to 1,595 s each on 16 vCPUs (AMD EPYC, Intel Xeon)."]}